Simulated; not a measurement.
{"formula": "RhPtSb", "space_group": "F-43m", "property": "plasma frequency and Fermi velocity", "method": {"name": "r²SCAN", "program": "The DFT code and BoltzTraP2 26.3.1", "known_error": "In our tests on 28 metals, its plasma frequencies missed the measured ones by 13% in the median and were mostly too high, most of all in the magnets Fe and FeSn, at 1.7 and 2.6 times the measured."}, "notes": ["BoltzTraP2 interpolated the bands from 120 irreducible k-points. The sums over the Fermi surface are at 300 K, without spin–orbit coupling. The plasma frequency is Drude's, unscreened. All electrons are taken to have one mean free path λ, which isn't calculated. Correlations that make electrons heavier are left out."], "values": {"plasma_frequency_eV": 5.16, "rms_fermi_velocity_1e5_m_per_s": 4.52, "resistivity_times_mean_free_path_1e-16_ohm_m2": 11.4}, "structure": {"cell": {"a": 6.071}, "sites": [["Rh", "4a", 0, 0, 0], ["Pt", "4b", 0.5, 0.5, 0.5], ["Sb", "4c", 0.25, 0.25, 0.25]], "relaxed_in": "r²SCAN", "starting_structure": "a calculated one from the Open Quantum Materials Database"}, "ground_state": {"method": "r²SCAN", "program": "dft", "energy_above_hull_meV_per_atom": 68, "magnetic_order": "none"}, "notes_on_the_results": {"notes": ["On their own k-mesh, these sums have 0.93 states per eV and atom at the Fermi level."]}, "run_times": {"this_property": ["r²SCAN single point with band energies, 3 runs (3 atoms, 9×9×9 k-mesh): from 8 s (bands at 56 k-points) to 29 s (bands at 320 k-points) on 4 vCPUs (Intel Xeon), summing to 47 s.", "BoltzTraP2, band interpolation and Boltzmann transport, 2 runs (3 atoms, 3 bands): 9 s (56 irreducible k-points) and 11 s (120 irreducible k-points) on 4 vCPUs (AMD EPYC).", "Together these used 4.5 vCPU-minutes."]}}